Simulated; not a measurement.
{"formula": "Ag2ZnF5", "space_group": "Cmcm", "property": "altermagnetism and spin splitting", "method": {"name": "r²SCAN", "program": "dft", "known_error": "Its classing of a given order agreed with a second analysis for all 137 antiferromagnets in our tests, so it is as sure as the calculated order and structure."}, "notes": ["These values belong to the calculated collinear order, which may well not be the real one, and another order would have others.", "The remaining notes are on the crystal's structure and ground state.", "Without a U, r²SCAN can turn an insulating oxide or halide with moments into a metal.", "r²SCAN can give a metal moments that are too large, or that the real one lacks, and can choose the wrong order."], "caution": "Some of these results are doubtful; see the notes after them.", "structure": {"cell": {"a": 4.317, "b": 10.899, "c": 10.53}, "sites": [["Ag", "8f", 0, 0.1466, 0.0831], ["Zn", "4c", 0, 0.8118, 0.25], ["F", "4c", 0, 0.2785, 0.25], ["F", "8f", 0, 0.0706, 0.6136], ["F", "8f", 0, 0.3227, 0.6101]], "relaxed_in": "r²SCAN", "starting_structure": "a calculated one from the Alexandria database"}, "values": {"is_altermagnet": false, "largest_spin_moment_within_a_sphere_μB": 0.3, "best_other_order_less_best_altermagnet_meV_per_magnetic_atom": -0.1}, "ground_state": {"method": "r²SCAN", "program": "dft", "energy_above_hull_meV_per_atom": 74, "magnetic_order": "antiferromagnetic", "kind_of_order_is_decided_in_this_method": false}, "notes_on_the_results": {"notes": ["In the calculated order, spins are opposed in all of the Ag–Ag pairs at 3.51 Å and in all at 3.58 Å. The real crystal's pattern can be another.", "It isn't an altermagnet, since an inversion takes one spin's atoms to the other's, which makes the two spins' bands the same at every k-point. Of the orders that were searched, the best altermagnet lies within 4 meV per Ag of it, which is too close to rank. That compares the best order of each sort on the structure and k-points of the search's rougher runs, and so leaves out what each gains by relaxing.", "The remaining notes are on the crystal's structure and ground state.", "Another structure of this formula, one from Alexandria in space group Cc, lies 36 meV per atom below the crystal.", "The magnetic order is undecided, since the lowest states are too close to rank with confidence."]}}